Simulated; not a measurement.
{"formula": "Ba4CaCu2O6(CO3)", "space_group": "Amm2", "property": "band gap", "method": {"name": "HSE06, without phonons or spin–orbit coupling, but for the values that name the coupling", "program": "dft", "known_error": "We have no test on such crystals, and in our one test on a compound with trivalent Cu, Ag or Au, the mixed-valent AgO, HSE06's gap was a few tenths of an eV narrower than the measured one, though it often overstates other metals' gaps between d levels."}, "notes": ["If this gap lies between the filled and the empty d levels of Cu, HSE06 may overstate it, since in pyrite it sets such levels over 1 eV farther apart than GW does (Zhang and Jiang, 2021, Front. Chem. 9, 747972).", "Coordinates of k are in the reciprocal axes of the conventional cell."], "caution": "Some of these results are doubtful; see the notes after them.", "values": {"band_gap_eV": 2.11, "gap_type": "indirect", "valence_top_at": "zone-boundary point k = (0.5, 0, 0)", "conduction_bottom_at": "zone-boundary point k = (0.5, 0, 1)", "least_direct_gap_eV": 2.38, "least_direct_gap_at": "zone-boundary point k = (0.5, 0, 0)", "band_gap_with_spin_orbit_eV": 2.09}, "structure": {"cell": {"a": 8.188, "b": 8.032, "c": 8.271}, "sites": [["Ba", "8f", 0.2333, 0.2479, 0], ["Ca", "2a", 0, 0, 0.254], ["Cu", "2a", 0, 0, 0.7512], ["Cu", "2b", 0.5, 0, 0.2672], ["C", "2b", 0.5, 0, 0.7776], ["O", "2a", 0, 0, 0.5295], ["O", "2a", 0, 0, 0.9748], ["O", "2b", 0.5, 0, 0.9342], ["O", "4c", 0.2812, 0, 0.2641], ["O", "4c", 0.3624, 0, 0.702], ["O", "4d", 0, 0.2253, 0.7513]], "relaxed_in": "r²SCAN", "starting_structure": "a calculated one from the Materials Project"}, "ground_state": {"method": "r²SCAN", "program": "dft", "energy_above_hull_meV_per_atom": 0, "band_gap_eV": 0.57, "magnetic_order": "none"}, "notes_on_the_results": {"notes": ["The gap with spin–orbit coupling is HSE06's, less the 0.02 eV that the coupling takes from the gap in r²SCAN on this structure.", "In hindsight, the test on AgO probably shows no error of HSE06's."]}, "run_times": {"this_property": ["HSE06 single point (17 atoms, 64 k-points): 34 s on 16 vCPUs (AMD EPYC).", "r²SCAN+SOC single point with band energies (17 atoms, 72 k-points, with a search for the band edges over many further k-points): 88 s on 16 vCPUs (AMD EPYC).", "Together these used 33 vCPU-minutes.", "Of these, the runs added for a study of the band edges with spin–orbit coupling (methods run: r²SCAN+SOC) used 23 vCPU-minutes.", "A calculation may also rest on runs that weren't added for it."]}}